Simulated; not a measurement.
{"material": "amorphous SiO₂/largely crystalline HfO₂ with an oxide layer of In, at 3.6×10¹⁴ cations/cm²", "family": "thinner and thicker dipole layers between amorphous silica and largely crystalline hafnia", "design": {"dopant": "In", "codopant": null, "share": 50, "cations": 4}, "added_cations_1e14_per_cm2": {"In": 3.63}, "method": "Learned potentials made this structure. NEP89 quenched the two films, and PET-MAD relaxed them, and then, with every mass set to 25 u, melted the middle of the stack at 5000 K, held it at 3200 K for 4.5 ps, cooled it to 1400 K in 9 ps and then to 100 K, and relaxed it. r²SCAN at 500 eV (PAW, Γ point, dipole correction) then relaxed it for up to 12 steps, towards 0.12 eV/Å. Atoms tagged 0 stayed where the potentials put them, and those tagged 2 moved as one body. The undoped stacks' and crystalline oxides' values were calculated beforehand in the DFT code, with the same PAW files. A threshold shift is the vacuum step of a blank, which is the same stack with a layer of HfO₂, less this stack's. The blank's layer has as many cations as this one. What HSE06 adds to the blank is taken from a blank with eight. No cell was tested for whether bonds still join the silica to the hafnia.", "check_against_measurements": "At this dose the method failed its check. With La, Al and Y, mean shifts from the blank were 0.165 V off, where predicting no shift gives 0.166, though the three came out in the measured order. From the stack with no layer, which wasn't the check's zero, they were 0.05 V off. The measured values were interpolated or scaled from other doses, and the other elements and quantities are unchecked at this one. No measured shift was compared for In.", "limits": "There is no silicon channel, gate metal or fixed charge, and the layer was put at the interface by hand. The potentials have no explicit long-range electrostatics. PET-MAD's energies favour large dipoles more than r²SCAN's do, so it probably exaggerates differences between layers. The slab's free faces can set its gap. The melt's height is fixed by an assumed volume for each oxide, which the added thickness mostly repeats.", "note": "This is one small glass. Its step scatters from glass to glass by 0.6 to 1.2 V, depending on the layer, so only the mean of many is a prediction. A state's shares are as the DFT code divides it among the atoms, and another division would give other shares.", "zero_of_the_shifts": "The blank only adds HfO₂ to HfO₂, which should shift nothing, yet its vacuum step lies 0.21 ± 0.05 V from that of the stack with no layer, for an unknown cause. So the zero of these shifts is unsure by about that much, and those from the blank were mostly more negative than the measured ones. This layer's mean shift is negative from the blank and positive from the stack with no layer, so the calculation doesn't show which way it moves a threshold.", "threshold_shift_of_all_cells_V": {"mean": -0.152, "standard_error": 0.062, "cells": 127, "mean_from_the_stack_with_no_layer": 0.06}, "r2SCAN": {"vacuum_step_hafnia_less_silica_eV": -1.913, "slab_gap_eV": 3.064, "highest_filled_state_shares": {"O": 0.93, "Si": 0.06, "Hf": 0.0, "In": 0.0}, "lowest_empty_state_shares": {"O": 0.55, "Si": 0.03, "Hf": 0.1, "In": 0.32}, "threshold_shift_V": 1.25, "largest_force_left_eV_per_angstrom": 0.101, "dopants": {"In": {"effective_coordination_number": 4.96, "oxygen_bond_angstrom": 2.133, "share_of_its_oxygens_on_Si": 0.25, "share_of_its_oxygens_on_Hf": 0.85}}, "Si_O_Si_bridges": 43, "oxygens_on_one_Si": 9, "O_O_bonds": 0}, "structure_from_the_learned_potentials": {"cell_angstrom": [10.5, 10.5, 28.0], "elements": "O O O O O O O O O Si O O Si Si O Si Si Si O O O O O O O Si O O O O O Si O O O O O O O O O O Si Si Si O Si O O O Si O O O Si Si O O Si Si Si O Si O Si Si O O Si O Si Si O Hf O O Hf Hf Hf O O Hf Hf O O O O Hf O O O O Hf Hf Hf Hf Hf O O O O Hf Hf O O O Hf O Hf O O O Hf Hf O O Hf O O Hf O Hf O O O Hf Hf O O O O O O Hf O O O O O O O O O O O In In O In O O O O In", "tags": "0110111011010100010100100010011100100001110011011111110100010000010011112111221212211112112211111122211222221222112122222212122111112212221211111111111111", "positions_angstrom": [[2.528, 2.356, 7.953], [2.981, 0.377, 11.214], [0.028, 9.727, 11.435], [9.384, 2.866, 5.68], [2.667, 2.742, 12.499], [9.702, 2.57, 14.679], [9.597, 10.402, 13.86], [5.701, 1.542, 8.338], [4.189, 2.414, 10.362], [1.856, 7.051, 10.18], [9.777, 0.232, 5.95], [2.618, 5.729, 10.781], [1.121, 2.605, 8.727], [8.859, 1.399, 13.987], [4.651, 5.591, 5.41], [5.046, 5.304, 8.564], [5.757, 1.38, 6.725], [10.275, 10.231, 9.805], [10.267, 6.33, 7.765], [9.357, 1.05, 10.138], [6.161, 8.542, 8.068], [0.676, 4.146, 8.57], [7.057, 3.66, 14.998], [8.3, 8.687, 6.398], [2.06, 7.514, 8.551], [2.782, 2.344, 6.334], [4.651, 1.143, 13.869], [6.246, 7.569, 5.625], [6.214, 5.723, 7.533], [2.466, 8.327, 10.976], [1.354, 10.156, 9.322], [9.374, 6.33, 11.133], [2.756, 3.814, 5.646], [6.211, 10.37, 6.251], [6.861, 2.033, 10.549], [10.495, 1.789, 7.885], [9.468, 9.701, 8.404], [2.093, 6.323, 6.241], [4.251, 1.66, 6.112], [4.034, 9.374, 9.25], [1.453, 2.309, 10.27], [5.93, 8.438, 10.835], [6.706, 8.83, 6.571], [8.045, 3.649, 6.266], [2.72, 9.701, 10.146], [8.527, 1.954, 12.494], [3.29, 5.213, 6.229], [7.136, 8.377, 13.361], [1.607, 0.259, 13.553], [4.748, 6.705, 9.357], [3.384, 5.469, 12.202], [5.714, 4.085, 9.353], [7.662, 10.168, 11.517], [0.318, 6.922, 10.625], [1.117, 7.121, 7.28], [8.075, 1.169, 11.134], [1.428, 1.684, 5.685], [7.371, 4.934, 5.438], [9.78, 4.975, 8.532], [2.834, 1.985, 11.071], [6.162, 5.963, 5.927], [6.855, 2.518, 6.29], [9.676, 9.382, 6.833], [8.59, 4.231, 7.706], [10.389, 1.69, 6.254], [5.245, 8.262, 9.374], [3.717, 4.89, 7.759], [0.492, 8.458, 6.588], [7.257, 8.612, 11.76], [9.059, 5.266, 9.94], [5.618, 2.505, 9.641], [0.442, 9.754, 13.037], [3.477, 9.117, 22.59], [2.868, 1.71, 14.136], [9.022, 0.369, 16.747], [1.995, 5.695, 16.734], [1.728, 2.716, 22.16], [1.728, 7.965, 22.157], [10.48, 4.539, 17.008], [6.98, 6.676, 22.526], [3.846, 2.962, 15.544], [3.477, 5.301, 21.059], [5.228, 7.964, 22.158], [4.842, 0.304, 16.53], [9.045, 3.231, 17.712], [1.752, 0.174, 16.718], [5.159, 5.261, 17.008], [10.481, 0.052, 21.059], [3.264, 8.181, 15.103], [0.048, 5.37, 15.155], [10.476, 3.867, 22.583], [5.226, 9.432, 20.77], [10.482, 9.564, 17.282], [5.819, 1.99, 15.267], [5.249, 6.683, 18.477], [1.616, 6.985, 14.855], [3.399, 4.187, 17.169], [6.994, 5.494, 18.962], [10.479, 6.678, 22.526], [3.479, 1.427, 22.532], [1.728, 4.181, 20.768], [5.161, 1.137, 18.417], [3.312, 9.341, 16.651], [8.73, 9.436, 20.766], [1.73, 1.454, 20.578], [8.731, 6.706, 20.572], [8.728, 2.714, 22.153], [10.479, 9.119, 22.584], [8.613, 1.408, 18.335], [6.975, 3.865, 22.579], [5.224, 1.453, 20.572], [6.979, 1.426, 22.523], [8.531, 7.091, 18.31], [1.729, 6.918, 18.429], [5.228, 6.704, 20.574], [7.442, 0.839, 14.662], [5.226, 2.715, 22.153], [8.727, 4.184, 20.765], [8.733, 1.456, 20.57], [10.477, 5.3, 21.058], [1.73, 6.703, 20.574], [6.978, 0.049, 21.057], [10.451, 0.477, 18.873], [3.478, 3.868, 22.585], [10.345, 8.147, 18.728], [6.977, 5.301, 21.057], [3.478, 0.05, 21.063], [9.002, 8.324, 16.491], [6.454, 2.311, 17.283], [1.378, 8.137, 16.74], [3.638, 7.948, 18.091], [3.361, 5.512, 18.936], [1.731, 9.429, 20.766], [8.729, 7.968, 22.154], [6.976, 0.353, 18.965], [3.478, 6.676, 22.529], [10.478, 1.426, 22.529], [5.225, 4.182, 20.763], [3.472, 0.078, 18.908], [6.978, 9.117, 22.583], [3.848, 2.697, 18.411], [1.465, 3.195, 17.311], [2.459, 5.89, 13.433], [8.643, 5.701, 16.894], [4.825, 4.996, 12.297], [8.052, 9.22, 14.946], [1.916, 1.523, 18.432], [0.58, 8.297, 13.738], [7.119, 4.312, 17.102], [6.743, 7.923, 18.106], [0.158, 5.551, 18.762], [9.317, 5.573, 12.526], [8.365, 7.602, 11.124], [8.915, 4.451, 14.112]]}, "structure_after_r2SCAN": {"cell_angstrom": [10.5, 10.5, 28.0], "elements": "O O O O O O O O O Si O O Si Si O Si Si Si O O O O O O O Si O O O O O Si O O O O O O O O O O Si Si Si O Si O O O Si O O O Si Si O O Si Si Si O Si O Si Si O O Si O Si Si O Hf O O Hf Hf Hf O O Hf Hf O O O O Hf O O O O Hf Hf Hf Hf Hf O O O O Hf Hf O O O Hf O Hf O O O Hf Hf O O Hf O O Hf O Hf O O O Hf Hf O O O O O O Hf O O O O O O O O O O O In In O In O O O O In", "tags": "0110111011010100010100100010011100100001110011011111110100010000010011112111221212211112112211111122211222221222112122222212122111112212221211111111111111", "positions_angstrom": [[2.528, 2.356, 7.953], [2.997, 0.34, 11.156], [-0.068, 9.636, 11.329], [9.384, 2.866, 5.68], [2.595, 2.62, 12.457], [9.518, 2.561, 14.749], [9.586, 10.367, 13.765], [5.701, 1.542, 8.338], [4.181, 2.403, 10.327], [1.834, 7.029, 10.151], [9.777, 0.232, 5.95], [2.623, 5.675, 10.619], [1.121, 2.605, 8.727], [8.843, 1.347, 13.923], [4.651, 5.591, 5.41], [5.046, 5.304, 8.564], [5.757, 1.38, 6.725], [10.26, 10.232, 9.765], [10.267, 6.33, 7.765], [9.369, 1.072, 10.103], [6.161, 8.542, 8.068], [0.676, 4.146, 8.57], [6.841, 3.503, 14.616], [8.3, 8.687, 6.398], [2.06, 7.514, 8.551], [2.782, 2.344, 6.334], [4.672, 0.928, 13.475], [6.246, 7.569, 5.625], [6.214, 5.723, 7.533], [2.441, 8.301, 10.959], [1.34, 10.158, 9.301], [9.293, 6.407, 11.045], [2.756, 3.814, 5.646], [6.211, 10.37, 6.251], [6.873, 2.093, 10.558], [10.495, 1.789, 7.885], [9.468, 9.701, 8.404], [2.093, 6.323, 6.241], [4.251, 1.66, 6.112], [3.978, 9.344, 9.171], [1.432, 2.279, 10.256], [5.869, 8.527, 10.779], [6.706, 8.83, 6.571], [8.045, 3.649, 6.266], [2.695, 9.662, 10.104], [8.628, 2.003, 12.44], [3.29, 5.213, 6.229], [7.072, 8.316, 13.212], [1.593, -0.052, 13.4], [4.755, 6.703, 9.358], [3.339, 5.294, 12.034], [5.717, 4.089, 9.345], [7.637, 10.231, 11.501], [0.306, 6.887, 10.628], [1.117, 7.121, 7.28], [8.096, 1.21, 11.093], [1.428, 1.684, 5.685], [7.371, 4.934, 5.438], [9.78, 4.975, 8.532], [2.83, 1.94, 11.006], [6.162, 5.963, 5.927], [6.855, 2.518, 6.29], [9.676, 9.382, 6.833], [8.59, 4.231, 7.706], [10.389, 1.69, 6.254], [5.206, 8.266, 9.332], [3.717, 4.89, 7.759], [0.492, 8.458, 6.588], [7.224, 8.663, 11.644], [9.026, 5.281, 9.911], [5.621, 2.516, 9.632], [0.328, 9.586, 12.916], [3.238, 8.721, 22.194], [2.88, 1.361, 13.9], [8.749, -0.086, 16.415], [1.804, 5.301, 16.361], [1.489, 2.32, 21.764], [1.49, 7.569, 21.762], [10.262, 4.06, 16.508], [6.741, 6.28, 22.131], [3.756, 2.635, 15.264], [3.238, 4.905, 20.664], [4.989, 7.568, 21.763], [4.56, -0.065, 16.147], [8.815, 2.849, 17.448], [1.505, -0.214, 16.395], [4.96, 4.9, 16.663], [10.243, -0.345, 20.663], [3.057, 7.858, 14.765], [-0.1, 5.139, 14.793], [10.237, 3.471, 22.188], [4.988, 9.035, 20.375], [10.293, 9.153, 16.991], [5.73, 1.844, 14.867], [5.064, 6.349, 18.092], [1.376, 6.682, 14.551], [3.201, 3.849, 16.839], [6.799, 5.103, 18.584], [10.24, 6.281, 22.13], [3.24, 1.031, 22.137], [1.49, 3.784, 20.372], [4.916, 0.758, 18.003], [3.092, 8.971, 16.317], [8.492, 9.039, 20.371], [1.491, 1.058, 20.182], [8.492, 6.31, 20.176], [8.489, 2.318, 21.757], [10.24, 8.722, 22.188], [8.357, 1.03, 17.994], [6.736, 3.469, 22.184], [4.986, 1.056, 20.176], [6.74, 1.029, 22.128], [8.396, 6.654, 17.886], [1.504, 6.485, 18.055], [4.989, 6.307, 20.179], [7.378, 0.753, 14.4], [4.988, 2.319, 21.758], [8.489, 3.788, 20.369], [8.495, 1.059, 20.175], [10.239, 4.904, 20.662], [1.492, 6.306, 20.179], [6.74, -0.347, 20.662], [10.204, 0.113, 18.502], [3.239, 3.472, 22.19], [10.173, 7.755, 18.432], [6.738, 4.904, 20.662], [3.239, -0.346, 20.668], [8.86, 7.898, 16.194], [6.278, 1.937, 16.921], [1.182, 7.749, 16.436], [3.442, 7.544, 17.729], [3.138, 5.113, 18.569], [1.492, 9.033, 20.37], [8.491, 7.571, 21.759], [6.718, -0.033, 18.576], [3.239, 6.279, 22.134], [10.24, 1.03, 22.134], [4.987, 3.786, 20.368], [3.246, -0.315, 18.53], [6.74, 8.72, 22.188], [3.622, 2.32, 18.06], [1.281, 2.802, 16.906], [2.312, 5.607, 13.199], [8.421, 5.274, 16.404], [4.768, 4.796, 12.159], [7.933, 9.135, 14.811], [1.696, 1.147, 18.053], [0.328, 8.103, 13.557], [6.906, 3.945, 16.799], [6.593, 7.519, 17.733], [-0.121, 5.154, 18.295], [9.069, 5.722, 12.457], [8.338, 7.714, 10.922], [8.62, 4.412, 13.856]]}, "run_times": ["melt and quench of 2 cells with the learned potential PET-MAD, 64 runs (154 atoms): 1,990 to 5,156 s each on 4 vCPUs (AMD EPYC, Intel Xeon).", "r²SCAN relaxation, 127 runs (154 atoms): 94 to 569 s each on 16 vCPUs (AMD EPYC, Intel Xeon).", "HSE06 single point, 4 runs (154 atoms): 332 to 412 s each on 16 vCPUs (AMD EPYC)."]}